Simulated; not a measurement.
{"formula": "K2TeO2F4", "space_group": "I4/m", "property": "spin–orbit splittings at the band edges", "method": {"name": "r²SCAN with spin–orbit coupling", "program": "dft", "known_error": "In our tests on 11 semiconductors with no atom heavier than tellurium, r²SCAN's split-off energies were typically 5% under the measured ones (in Carrier and Wei, arXiv:cond-mat/0403409), while its gaps are usually too narrow, and its spin splittings have had only one test against measurement (Sakano et al., arXiv:1205.3005)."}, "notes": ["The bands, and so the gap, were made self-consistent with spin–orbit coupling, with no atom moved.", "The crystal has an inversion, which with time reversal keeps every level twofold, so no band's spins are split.", "Coordinates of k are in the reciprocal axes of the conventional cell.", "The remaining notes are on the crystal's structure and ground state.", "The gap in r²SCAN is typically 20 to 30% too narrow, by our tests."], "values": {"r²SCAN_gap_without_the_coupling_eV": 4.17, "r²SCAN_gap_with_the_coupling_eV": 4.16, "valence_top_at": "zone-boundary point k = (0, 0, 1)", "conduction_bottom_at": "Γ", "valence_spin_splitting_meV": 0, "valence_spin_splitting_coefficient_α_eV_Å": 0, "conduction_spin_splitting_meV": 0, "conduction_spin_splitting_coefficient_α_eV_Å": 0}, "structure": {"cell": {"a": 5.675, "c": 9.544}, "sites": [["K", "4d", 0, 0.5, 0.25], ["Te", "2a", 0, 0, 0], ["O", "4e", 0, 0, 0.1896], ["F", "8h", 0.1688, 0.2973, 0]], "relaxed_in": "r²SCAN", "starting_structure": "a calculated one, made by putting other elements into a structure from the Materials Project or the Crystallography Open Database and relaxing it with the learned potential PET-OMat"}, "ground_state": {"method": "r²SCAN", "program": "dft", "energy_above_hull_meV_per_atom": 0, "magnetic_order": "none"}, "notes_on_the_results": {"notes": ["Without the coupling, neither edge is a threefold level that lies clear of the other bands, so no split-off energy is given."]}, "run_times": {"this_property": ["r²SCAN+SOC single point with band energies (9 atoms, 4×4×4 k-mesh, with a search for the band edges over many further k-points): 5 s on 16 vCPUs (AMD EPYC)."]}}